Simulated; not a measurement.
{"step": "a step that breaks O127–Si171 and Si142–H246 and forms In30–O127, O127–H246 and Si142–Si171, which the search gave in place of Si–H–Si → Si–Si + H on a nearby anion, in a cell of charge +1", "site": "a vacancy of O", "place": "5.5 Å into the amorphous SiO₂ from interface 1, amorphous InGaZnO₄ under amorphous SiO₂", "stack": "amorphous SiO₂ on amorphous InGaZnO₄", "model": "The clean cell has 245 atoms and is 11.0 × 11.0 Å in the plane. It repeats 14 Å of amorphous InGaZnO₄ and 12 Å of amorphous SiO₂, with no vacuum. The periodic stack has 14 Å of amorphous InGaZnO₄ and 12 Å of amorphous SiO₂, with two abrupt interfaces and no hydrogen. Both glasses were melted and quenched together, with walls to keep their cations from mixing, on the learned potential NEP89, and then annealed on the learned potential PET-MAD, while a restraint kept the layers from polarising along the normal. This one was chosen from 8 that r²SCAN relaxed, by their energies, gaps, built-in fields and odd coordinations. r²SCAN aged it by keeping whichever of 644 local disturbances lowered it, and relaxed its atoms and its period at a fixed area. The disorder of so small a cell leaves a built-in field of about 0.6 V/nm in the amorphous SiO₂, in r²SCAN. It is one model of many possible local structures.", "method": "Plane-wave PAW DFT in our DFT code, with waves that fade out about a cutoff of 510 eV and end at 561, the one k-point (¼, ¼, ¼) and 0.01 eV of Gaussian smearing. A model of springs sketched routes for this step, with its possible partners and the sides from which they meet. PET-MAD and another learned potential followed those, and proposed 8 routes. The meta-GGA r²SCAN took a single point at each one's top, and relaxed the ends of each, with all atoms free in a fixed lattice. It ran a climbing-image nudged elastic band of five inner images on 3 of them, and the one with about the lowest top is given, with a preference for the named bonds and for low ends. The screened hybrid HSE06 then relaxed that route's ends and band again. The values in the double range-separated hybrid HISS are single points on HSE06's structures. A charge's periodic images are removed by this study's own solution of Komsa and Pasquarello's model for layered dielectrics. A band edge is the bulk's in the same functional, lined up by the potential in its layer. Every functional's start, top and end were solved with a search for lower electronic states. This is one step at one site of one model, and another mechanism can be lower. The energies have no vibrations, tunnelling or temperature.", "known_errors": "Against 10 measured activation energies of H₂'s reaction with dangling bonds and of the H's loss, with zero-point terms, HSE06 was 0.35 eV off on average (16% of their size). That missed our marks, but beat predicting no change between like cases. The others' mean misses were: HISS 0.36 eV (17%), r²SCAN 0.39 eV (18%). At the Si and Ge of a channel, its barriers counted from H₂ in the gas were on average 0.33 eV too low (21%), and its energies to free an H atom 0.48 eV too high (18%). Some of the measured barriers count from H₂ dissolved in the oxide, which could move that first error by 0.1 eV (6%) either way. Those are all in Si, SiGe, SiC or SiO₂, and no other material's, passivant's or step's energy was checked. In 162 cases drawn at random, a wider search from another seed found a top over 0.1 eV lower in r²SCAN for 11, by up to 1.05 eV (65% of its barrier). In 124 cases, VASP's r²SCAN barrier on the same structures differed by 0.01 eV on average (0.9%).", "notes": ["The path was begun for the named step, so a more direct one between these ends can be much lower.", "In HSE06 and r²SCAN the step between the relaxed ends differs from its name, as Si171–H246 is parted at both ends.", "In HSE06 and r²SCAN H246 starts on Si142 alone, and not midway in a bond.", "The two paths differ in whether Zn52–O188 changes, so some of the functionals' spread may come from that."], "conventions": "The reaction energy is the end's less the start's. Each is this route's own local minimum, with the reactants or the products side by side, and their lowest form can lie well under it. Atoms keep their numbers in the clean stack, but for added ones and the site's own H, which follow those, and z runs across the layers. Each near atom is given in one periodic image, so a bond may cross the cell's edge. An IAO charge is an atom's charge in our DFT code's intrinsic atomic orbitals. This thin cell's gap is wider than the bulk's, so it can hold a carrier on atoms that it would leave in a thick layer.", "bonds_in_HSE06": {"broken": ["O127–Si171", "Si142–H246"], "formed": ["In30–O127", "O127–H246", "Si142–Si171"]}, "barrier_eV": {"HSE06": 5.19, "HISS": 5.66, "r²SCAN": 5.15}, "reverse_barrier_eV": {"HSE06": 3.71, "HISS": 3.87, "r²SCAN": 3.62}, "reaction_energy_eV": {"HSE06": 1.48, "HISS": 1.79, "r²SCAN": 1.53}, "agreement_of_the_functionals": {"spread_of_the_barrier": "0.51 eV, or 10% of HSE06's barrier", "all_give_the_reaction_energy_one_sign": true}, "paths": {"HSE06": {"distance_along_it_angstrom": [0.0, 1.8, 3.76, 5.58, 6.28, 8.19, 9.73], "uncorrected_energy_eV": [0.0, 0.49, 5.04, 2.93, 2.68, 1.56, 1.44], "lengths_angstrom": {"In30–O127": [3.23, 2.72, 2.11, 2.1, 2.1, 2.26, 2.34], "O127–Si171": [1.62, 1.68, 3.25, 3.55, 3.5, 3.45, 3.46], "O127–H246": [4.68, 4.28, 4.02, 2.79, 2.38, 0.98, 0.98], "Si142–Si171": [4.24, 3.97, 2.73, 2.41, 2.43, 2.42, 2.42], "Si142–H246": [1.46, 1.45, 1.94, 3.68, 4.04, 4.83, 5.2], "Si171–H246": [3.1, 2.69, 1.67, 2.33, 2.41, 2.6, 2.93], "O190–H246": [2.79, 2.47, 1.27, 1.0, 1.03, 1.72, 2.18]}}, "r²SCAN": {"distance_along_it_angstrom": [0.0, 1.37, 2.63, 3.96, 5.71, 7.47, 9.25], "uncorrected_energy_eV": [0.0, 0.18, 2.36, 5.0, 3.03, 2.19, 1.49], "lengths_angstrom": {"In30–O127": [3.14, 2.9, 2.24, 2.12, 2.1, 2.2, 2.32], "Zn52–O188": [2.72, 2.68, 2.67, 2.68, 2.69, 2.67, 2.26], "O127–Si171": [1.63, 1.65, 2.44, 3.25, 3.54, 3.4, 3.47], "O127–H246": [4.71, 4.44, 4.38, 3.99, 2.84, 1.28, 0.98], "Si142–Si171": [4.26, 4.1, 3.47, 2.72, 2.42, 2.43, 2.43], "Si142–H246": [1.46, 1.46, 1.48, 1.96, 3.64, 4.47, 5.21], "Si171–H246": [3.14, 2.86, 2.13, 1.67, 2.32, 2.36, 2.94], "O190–H246": [2.79, 2.58, 2.37, 1.27, 1.0, 1.19, 2.18]}}}, "hydrogen's_vibrations_in_r²SCAN": {"moving_atoms_with_all_others_held": ["H246"], "harmonic_modes_per_cm": {"start": [807, 839, 2314], "top": ["1237i", 838, 1822], "end": [762, 930, 3261]}, "zero_point_energy_to_add_eV": {"barrier": {"H": -0.081, "D": -0.057}, "reverse_barrier": {"H": -0.142, "D": -0.101}, "reaction_energy": {"H": 0.062, "D": 0.044}}}, "rates": {"about": "Estimates as (kT/h) exp(−barrier/kT), with any zero-point term above, and with no entropy or tunnelling. They are for atoms that already lie as at that end, so the supply of a reactant isn't in them. A barrier under 0.15 eV has none, nor has a path with no top between its ends, or an end that is held or that lies over a dip. The isotope ratio is from the harmonic partition functions of the modes above. An error of 0.1 eV is a factor of 18 at 125 °C, and of 6 at 400 °C.", "forward at 125 °C": {"log10_per_second": {"HSE06": -51.8, "HISS": -57.7, "r²SCAN": -51.2}, "spread_in_decades": 6.5, "rate_over_that_with_D_for_every_moving_H": 2.1}, "forward at 400 °C": {"log10_per_second": {"HSE06": -25.1, "HISS": -28.6, "r²SCAN": -24.8}, "spread_in_decades": 3.8, "rate_over_that_with_D_for_every_moving_H": 1.7}, "reverse at 125 °C": {"log10_per_second": {"HSE06": -32.2, "HISS": -34.3, "r²SCAN": -31.1}, "spread_in_decades": 3.2, "rate_over_that_with_D_for_every_moving_H": 3.6}, "reverse at 400 °C": {"log10_per_second": {"HSE06": -13.6, "HISS": -14.8, "r²SCAN": -12.9}, "spread_in_decades": 1.9, "rate_over_that_with_D_for_every_moving_H": 2.3}}, "electrons_in_HSE06": {"gap of amorphous InGaZnO₄, eV": 2.62, "start": {"iao_charges": {"H246": -0.15, "Si142": 1.57, "Si171": 1.83, "O190": -0.91}}, "top": {"iao_charges": {"H246": 0.23, "Si142": 1.43, "Si171": 1.61, "O190": -0.82}, "localised orbitals over the valence edge of amorphous InGaZnO₄": [{"eV": 5.03, "spin": "both", "filling": 0.0, "largest_shares": {"H246": 0.25, "Si171": 0.23, "Si142": 0.1, "O190": 0.07}}]}, "end": {"iao_charges": {"H246": 0.4, "Si142": 1.39, "Si171": 1.41, "O190": -0.92}, "localised orbitals over the valence edge of amorphous InGaZnO₄": [{"eV": -0.35, "spin": "both", "filling": 1.0, "largest_shares": {"Si142": 0.21, "Si171": 0.2, "O190": 0.1, "O110": 0.08}}]}}, "ends_in_HSE06": {"start": [{"atom": "H246", "bonds_angstrom": {"Si142": 1.459}}, {"atom": "Si142", "bonds_angstrom": {"H246": 1.459, "O84": 1.612, "O110": 1.621, "O139": 1.624}, "bond_angles_degrees": [105.3, 107.5, 110.2, 110.3, 111.1, 112.3]}, {"atom": "Si171", "bonds_angstrom": {"O190": 1.584, "O182": 1.608, "O127": 1.625, "O86": 1.632}, "bond_angles_degrees": [105.0, 106.4, 107.1, 108.0, 113.6, 116.9]}, {"atom": "O190", "bonds_angstrom": {"Si171": 1.584, "Si162": 1.601}, "bond_angles_degrees": [158.1]}], "end": [{"atom": "H246", "bonds_angstrom": {"O127": 0.979}}, {"atom": "Si142", "bonds_angstrom": {"O84": 1.616, "O110": 1.626, "O139": 1.641, "Si171": 2.422}, "bond_angles_degrees": [97.7, 102.8, 106.1, 109.6, 117.0, 121.8]}, {"atom": "Si171", "bonds_angstrom": {"O190": 1.627, "O182": 1.634, "O86": 1.646, "Si142": 2.422}, "bond_angles_degrees": [104.2, 104.8, 107.0, 108.5, 109.8, 121.3]}, {"atom": "O190", "bonds_angstrom": {"Si162": 1.614, "Si171": 1.627}, "bond_angles_degrees": [142.0]}]}, "near_atoms_in_HSE06_angstrom": {"start": {"H246": [0.67, -0.73, 0.94], "O190": [-0.42, -0.33, -1.59], "Si171": [-0.11, -1.86, -1.84], "Si142": [-0.09, -0.19, 2.06], "O101": [-0.37, 1.94, -0.58], "Si162": [-1.25, 1.04, -1.61], "O139": [0.28, 1.38, 2.29], "O84": [-1.68, -0.21, 1.78], "O86": [1.37, -2.39, -1.41], "O182": [-1.16, -2.72, -0.99], "O112": [-2.75, 0.83, -1.03], "O110": [0.18, -1.04, 3.42], "O107": [1.52, 1.14, -3.08], "O135": [-1.39, 1.64, -3.12], "Si173": [-3.0, 0.42, 2.45], "O127": [-0.24, -2.07, -3.44], "Si145": [0.12, 2.39, 3.53], "Si167": [-2.56, -3.33, -1.54], "O131": [-3.13, -2.43, -2.72], "Si148": [1.63, -4.0, -1.37], "Si163": [1.3, -1.66, 4.39], "O109": [0.48, -4.67, -2.28], "O120": [-0.48, 1.54, 4.79], "In30": [1.1, 0.49, -4.89], "O126": [-2.85, 0.6, 4.04], "Si157": [0.09, -2.62, -4.91], "In28": [-3.21, -2.6, -4.69], "O136": [-1.32, -2.93, -5.65]}, "top, those over 0.1 Å from the start": {"H246": [0.0, 0.0, 0.0], "O190": [-0.34, -0.17, -1.22], "Si171": [0.02, -1.6, -0.48], "Si142": [-0.18, -0.3, 1.91], "O101": [-0.51, 2.16, -0.67], "Si162": [-1.33, 1.13, -1.59], "O139": [0.38, 1.21, 2.15], "O84": [-1.77, -0.18, 1.84], "O86": [1.42, -2.26, -0.85], "O182": [-1.2, -2.59, -0.46], "O110": [0.27, -1.27, 3.1], "O107": [1.45, 1.26, -3.07], "O135": [-1.45, 1.47, -3.14], "Si173": [-3.13, 0.43, 2.48], "O127": [0.27, -1.5, -3.71], "Si145": [0.12, 2.23, 3.4], "Si167": [-2.48, -3.03, -1.44], "O131": [-2.69, -1.99, -2.6], "Si148": [1.62, -3.86, -1.23], "Si163": [1.28, -1.73, 4.3], "O109": [0.43, -4.26, -2.22], "O120": [-0.53, 1.33, 4.61], "In30": [1.11, 0.16, -4.71], "O126": [-3.0, 0.58, 4.07], "Si157": [0.26, -2.52, -4.96], "In28": [-2.97, -2.0, -4.59], "O136": [-1.24, -2.91, -5.46]}, "end, those over 0.1 Å from the start": {"H246": [-0.68, -1.6, -3.15], "O190": [-0.53, -0.32, -1.39], "Si171": [-0.06, -1.42, -0.29], "Si142": [-0.21, -0.34, 1.88], "O101": [-0.44, 2.09, -0.63], "O139": [0.46, 1.13, 2.16], "O84": [-1.79, -0.02, 1.86], "O86": [1.32, -2.16, -0.78], "O182": [-1.21, -2.58, -0.36], "O112": [-2.81, 0.92, -0.96], "O110": [0.14, -1.25, 3.18], "Si173": [-3.17, 0.46, 2.51], "O127": [0.1, -1.55, -3.74], "Si145": [0.13, 2.15, 3.38], "Si167": [-2.37, -3.09, -1.39], "O131": [-2.37, -2.24, -2.76], "Si148": [1.5, -3.74, -1.14], "Si163": [1.2, -1.7, 4.32], "O109": [0.38, -4.18, -2.2], "O120": [-0.53, 1.29, 4.62], "In30": [1.06, 0.31, -4.8], "O126": [-3.04, 0.58, 4.1], "Si157": [0.21, -2.54, -5.05], "In28": [-3.15, -2.64, -4.59]}}, "other_routes_in_r²SCAN": ["Its top lies 0.00 eV over the given one's, and in it O127–Si171 also breaks and Si171–H246 doesn't change as named.", "Its top lies 0.05 eV over the given one's, and in it O127–Si171 also breaks and Si171–H246 doesn't change as named."], "run_times": ["r²SCAN relaxation in our DFT code (245 atoms): 102 s on 16 vCPUs (AMD EPYC).", "r²SCAN single point with a search for lower states in our DFT code, 4 runs (245 atoms): 126 to 238 s each on 16 vCPUs (AMD EPYC).", "sketches of the reaction's routes from a model of springs: 6 s on 2 vCPUs (AMD EPYC).", "searches for saddles and their ends with a learned potential, and not DFT (245 atoms): 23 s on one shared H100.", "r²SCAN single point in our DFT code, 8 runs (245 atoms): 46 to 68 s each on 16 vCPUs (AMD EPYC).", "r²SCAN relaxation of a reaction's end in our DFT code, 16 runs (245 atoms): 123 to 232 s each on 16 vCPUs (AMD EPYC, Intel Xeon).", "search of the reaction's routes with the learned potential PET-MAD (245 atoms): 1,427 s on 16 vCPUs (AMD EPYC).", "r²SCAN elastic band in our DFT code, 3 runs (245 atoms): 1,202 to 2,243 s each on 16 vCPUs (AMD EPYC).", "HSE06 relaxation in our DFT code (245 atoms): 22 s on one H200.", "HSE06 single point with a search for lower states in our DFT code, 2 runs (245 atoms): 39 s each on one H200.", "HSE06 relaxation of a reaction's end in our DFT code, 2 runs (245 atoms): 22 s each on one H200.", "HSE06 elastic band in our DFT code (245 atoms): 141 s on one H100.", "HSE06 single point with a search for lower states in our DFT code, 2 runs (245 atoms): 37 to 38 s each on one H100.", "HISS single point with a search for lower states in our DFT code (245 atoms): 54 s on one H100.", "HISS single point with a search for lower states in our DFT code, 3 runs (245 atoms): 58 to 61 s each on one H200.", "r²SCAN displacements of hydrogen in our DFT code, 3 runs (245 atoms): 210 to 253 s each on 16 vCPUs (AMD EPYC)."]}